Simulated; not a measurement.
{"material": "amorphous SiO₂/largely crystalline HfO₂ with an oxide layer of 50% Gd and 50% Y", "family": "dipole layers between amorphous silica and largely crystalline hafnia", "design": {"dopant": "Y", "codopant": "Gd", "share": 50}, "added_cations_1e14_per_cm2": {"Gd": 3.63, "Y": 3.63}, "method": "Learned potentials made this structure. NEP89 quenched the two films, and PET-MAD relaxed them, and then, with every mass set to 25 u, melted the middle of the stack at 5000 K, held it at 3200 K for 4.5 ps, cooled it to 1400 K in 9 ps and then to 100 K, and relaxed it. r²SCAN in VASP at 420 eV (PAW, Γ point, dipole correction) then relaxed it for up to 12 steps, towards 0.12 eV/Å. Atoms tagged 0 stayed where the potentials put them, and those tagged 2 moved as one body. A threshold shift is the vacuum step of a blank, which is the same stack with a layer of HfO₂, less this stack's. The learned potential is poor for open 4f shells, so it melted Y in place of Gd, and only the DFT relaxation tells the two apart. There Gd is trivalent, with its 4f electrons held in the core, so their levels are left out of the gap. Our DFT code has no PAW file of Eu, Gd or Yb with 4f in the core, so VASP calculated these cells. The undoped ones are our DFT code's.", "check_against_measurements": "This method missed its check: for six elements, differences between mean shifts were 0.32 V off, where 0.25 was allowed and predicting no change gives 0.44. That supports a large change's direction, and not its size. The other quantities are unchecked. Measured with Gd alone, in other stacks: about −0.35 V from a cap of unknown dose, though +0.11 V without the gate's silicon overlayer (Caraveo-Frescas et al., Applied Physics Letters, 2012). Measured with Y alone, in other stacks: −0.14 V for 0.1 nm of its oxide, and −0.22 V for 0.7 nm (Zheng et al., IEEE Transactions on Electron Devices, 2022).", "limits": "There is no silicon channel, gate metal or fixed charge, and the layer was put at the interface by hand. The potentials have no explicit long-range electrostatics. PET-MAD's energies favour large dipoles more than r²SCAN's do, so it probably exaggerates differences between layers. The slab's free faces can set its gap. The melt's height is fixed by an assumed volume for each oxide, which the added thickness mostly repeats.", "note": "This is one small glass. Its step scatters from glass to glass by 0.6 to 1.2 V, depending on the layer, so only the mean of many is a prediction. A state's shares are of its weight inside VASP's PAW spheres, and another division would give other shares.", "zero_of_the_shifts": "The blank only adds HfO₂ to HfO₂, which should shift nothing, yet its vacuum step lies 0.26 ± 0.05 V from that of the stack with no layer, for an unknown cause. So the zero of these shifts is unsure by about that much, and those from the blank were mostly more negative than the measured ones.", "threshold_shift_of_all_cells_V": {"mean": -0.5, "standard_error": 0.072, "cells": 128, "mean_from_the_stack_with_no_layer": -0.236}, "r2SCAN": {"vacuum_step_hafnia_less_silica_eV": -1.615, "slab_gap_eV": 4.009, "highest_filled_state_shares": {"Si": 0.01, "O": 0.96, "Hf": 0.0, "Gd": 0.0, "Y": 0.03}, "lowest_empty_state_shares": {"Si": 0.0, "O": 0.15, "Hf": 0.85, "Gd": 0.0, "Y": 0.0}, "threshold_shift_V": 0.197, "largest_force_left_eV_per_angstrom": 0.591, "dopants": {"Gd": {"effective_coordination_number": 5.41, "oxygen_bond_angstrom": 2.294, "share_of_its_oxygens_on_Si": 0.5, "share_of_its_oxygens_on_Hf": 0.5}, "Y": {"effective_coordination_number": 5.52, "oxygen_bond_angstrom": 2.244, "share_of_its_oxygens_on_Si": 0.5, "share_of_its_oxygens_on_Hf": 0.54}}, "Si_O_Si_bridges": 40, "oxygens_on_one_Si": 16, "O_O_bonds": 0}, "structure_from_the_learned_potentials": {"cell_angstrom": [10.5, 10.5, 29.0], "elements": "Si O O Si Si Si Si O O Si Si O Si O O O O O O Si O O Si O O O O Si O Si O Si O O O O O O Si O O O Si O Si O Si Si O Si O Si Si O O Si O O O O O O O Si O Si O O O O O O O O O Hf Hf Hf O O O Hf O Hf O Hf O Hf Hf Hf O O O Hf O O Hf Hf O O Hf Hf O O O Hf O O Hf O O Hf O O O O O Hf Hf O O Hf O O Hf O O Hf Hf O O O O O O O O O O O Hf O O O O O O Gd O O O Gd O Y Gd O Gd O Y Y O Y O O", "tags": "00011000001101010111011001100101111101110100111110001101111001001010101012121222221222212211211211212121112211121121212211221222211121121121112211111111111111111111", "positions_angstrom": [[0.76, 0.581, 5.857], [4.452, 4.374, 8.023], [8.65, 3.185, 6.746], [1.337, 0.666, 15.658], [9.071, 4.16, 10.462], [4.683, 7.5, 6.556], [5.706, 1.906, 5.949], [0.191, 9.733, 6.563], [2.17, 0.05, 5.204], [8.631, 1.666, 6.156], [6.213, 7.483, 10.592], [6.281, 6.591, 11.894], [9.533, 9.768, 7.706], [1.207, 6.311, 13.011], [4.379, 6.017, 5.943], [3.202, 1.878, 12.131], [1.183, 1.844, 6.782], [9.208, 0.453, 12.627], [5.268, 3.477, 13.03], [7.534, 10.356, 16.162], [5.341, 3.475, 5.684], [5.841, 10.324, 9.275], [3.906, 3.357, 12.114], [3.704, 10.429, 7.459], [3.813, 7.754, 7.912], [4.604, 7.633, 10.29], [9.789, 5.425, 11.361], [9.352, 4.511, 7.349], [2.787, 3.875, 6.046], [1.682, 4.9, 13.688], [4.206, 8.718, 5.566], [8.442, 1.718, 12.031], [10.348, 9.71, 9.2], [0.302, 7.948, 15.981], [7.519, 4.352, 10.698], [4.642, 10.336, 11.607], [7.197, 1.58, 5.406], [7.046, 1.109, 11.33], [3.314, 4.262, 9.184], [6.85, 8.922, 11.099], [8.646, 0.603, 7.399], [4.038, 3.745, 10.535], [1.56, 3.396, 6.993], [2.054, 3.38, 8.538], [3.324, 7.305, 9.372], [2.87, 4.392, 12.75], [10.312, 6.683, 12.26], [3.285, 0.629, 11.103], [1.983, 8.146, 9.666], [7.62, 7.162, 7.705], [9.89, 1.242, 5.163], [4.726, 0.668, 8.489], [6.135, 10.345, 10.884], [1.036, 10.248, 14.428], [8.622, 8.436, 7.702], [0.906, 9.133, 10.33], [7.047, 6.995, 9.242], [3.687, 1.198, 9.622], [0.503, 3.853, 13.854], [9.582, 4.357, 8.946], [0.354, 4.46, 6.714], [0.101, 8.201, 11.518], [4.675, 0.869, 5.229], [4.265, 4.461, 6.398], [7.343, 0.018, 17.844], [3.661, 10.243, 5.834], [2.81, 5.775, 9.468], [8.454, 5.859, 7.12], [9.236, 7.043, 13.444], [5.608, 1.663, 7.566], [9.391, 2.639, 11.017], [6.298, 7.531, 6.818], [1.803, 3.366, 17.983], [6.308, 1.56, 23.834], [7.313, 1.525, 19.855], [4.87, 1.559, 22.309], [5.813, 1.65, 18.432], [10.126, 5.054, 22.304], [5.983, 10.308, 22.022], [8.753, 5.053, 23.773], [3.457, 6.814, 21.829], [10.12, 1.558, 22.306], [9.747, 3.22, 18.294], [4.868, 8.56, 22.314], [3.455, 10.312, 21.826], [7.456, 10.307, 23.406], [8.715, 3.299, 21.821], [3.151, 6.825, 19.717], [7.458, 6.807, 23.407], [7.459, 3.304, 23.404], [7.825, 1.342, 15.582], [6.089, 9.64, 15.904], [3.497, 8.564, 23.786], [0.438, 5.025, 18.326], [7.28, 5.11, 19.886], [8.709, 6.809, 21.822], [3.331, 10.245, 19.754], [8.579, 10.243, 19.706], [1.056, 8.559, 23.834], [9.809, 5.075, 20.093], [2.206, 6.809, 23.411], [8.339, 3.325, 19.727], [5.992, 3.307, 22.013], [9.858, 1.514, 20.158], [7.161, 6.639, 17.794], [3.074, 3.343, 19.776], [0.742, 3.306, 22.014], [6.314, 5.055, 23.834], [0.466, 1.582, 18.39], [4.531, 10.392, 18.125], [3.788, 8.197, 15.742], [2.208, 3.306, 23.408], [4.425, 3.3, 18.336], [2.116, 8.657, 19.332], [0.735, 6.808, 22.02], [4.54, 8.55, 20.176], [0.733, 10.31, 22.02], [8.459, 6.868, 19.707], [2.204, 10.31, 23.41], [8.749, 8.559, 23.777], [7.334, 8.59, 19.713], [3.379, 6.478, 16.358], [3.499, 1.559, 23.783], [3.464, 3.305, 21.825], [5.83, 5.078, 18.369], [5.984, 6.81, 22.023], [1.062, 5.056, 23.834], [10.12, 8.559, 22.306], [4.875, 5.056, 22.31], [9.815, 6.913, 18.193], [8.023, 2.756, 13.246], [9.804, 8.548, 20.225], [8.705, 10.309, 21.82], [4.571, 5.108, 20.12], [4.61, 1.534, 20.164], [6.309, 8.558, 23.837], [2.085, 1.423, 19.632], [1.863, 10.292, 11.039], [1.056, 1.562, 23.835], [6.954, 3.353, 18.058], [0.634, 8.52, 17.774], [2.687, 1.513, 15.301], [3.502, 5.058, 23.779], [8.749, 1.554, 23.779], [4.841, 4.991, 16.384], [1.822, 10.32, 17.032], [1.933, 6.566, 17.826], [6.42, 2.916, 14.918], [5.124, 1.852, 16.336], [4.476, 6.797, 18.173], [10.207, 4.985, 16.435], [4.06, 10.328, 15.883], [2.008, 5.086, 19.889], [5.912, 8.541, 18.1], [9.53, 3.252, 15.187], [0.23, 1.681, 16.274], [8.948, 6.659, 15.933], [8.564, 9.218, 15.657], [3.327, 3.294, 16.345], [7.175, 4.942, 12.667], [10.026, 10.239, 18.244], [9.789, 9.299, 13.774], [7.745, 4.698, 14.999], [2.416, 5.138, 15.164]]}, "structure_after_r2SCAN": {"cell_angstrom": [10.5, 10.5, 29.0], "elements": "Si O O Si Si Si Si O O Si Si O Si O O O O O O Si O O Si O O O O Si O Si O Si O O O O O O Si O O O Si O Si O Si Si O Si O Si Si O O Si O O O O O O O Si O Si O O O O O O O O O Hf Hf Hf O O O Hf O Hf O Hf O Hf Hf Hf O O O Hf O O Hf Hf O O Hf Hf O O O Hf O O Hf O O Hf O O O O O Hf Hf O O Hf O O Hf O O Hf Hf O O O O O O O O O O O Hf O O O O O O Gd O O O Gd O Y Gd O Gd O Y Y O Y O O", "tags": "00011000001101010111011001100101111101110100111110001101111001001010101012121222221222212211211211212121112211121121212211221222211121121121112211111111111111111111", "positions_angstrom": [[0.76, 0.581, 5.857], [4.452, 4.374, 8.023], [8.65, 3.185, 6.746], [0.952, 0.49, 15.574], [8.868, 4.087, 10.354], [4.683, 7.5, 6.556], [5.706, 1.906, 5.949], [0.191, 9.733, 6.563], [2.17, 0.05, 5.204], [8.631, 1.666, 6.156], [6.127, 7.49, 10.55], [6.141, 6.52, 11.779], [9.533, 9.768, 7.706], [0.871, 6.267, 12.718], [4.379, 6.017, 5.943], [3.006, 1.802, 12.1], [1.183, 1.844, 6.782], [9.227, 0.562, 12.734], [4.912, 3.471, 13.01], [7.046, 10.391, 15.748], [5.341, 3.475, 5.684], [5.802, 10.298, 9.296], [3.639, 3.309, 12.015], [3.704, 10.429, 7.459], [3.813, 7.754, 7.912], [4.522, 7.74, 10.281], [9.331, 5.453, 11.275], [9.352, 4.511, 7.349], [2.787, 3.875, 6.046], [1.302, 4.839, 13.347], [4.206, 8.718, 5.566], [8.383, 1.709, 12.013], [10.325, 9.773, 9.172], [-0.198, 8.081, 15.786], [7.286, 4.119, 10.416], [4.585, 10.352, 11.654], [7.197, 1.58, 5.406], [7.037, 1.028, 11.317], [3.305, 4.261, 9.16], [6.778, 8.883, 11.14], [8.646, 0.603, 7.399], [4.009, 3.651, 10.478], [1.56, 3.396, 6.993], [2.054, 3.38, 8.538], [3.277, 7.321, 9.352], [2.507, 4.347, 12.414], [9.966, 6.73, 12.059], [3.207, 0.569, 11.06], [1.886, 8.098, 9.596], [7.62, 7.162, 7.705], [9.89, 1.242, 5.163], [4.726, 0.668, 8.489], [6.084, 10.307, 10.903], [1.161, 9.904, 14.437], [8.622, 8.436, 7.702], [0.828, 9.098, 10.267], [7.006, 7.017, 9.231], [3.649, 1.156, 9.614], [0.196, 3.73, 13.537], [9.582, 4.357, 8.946], [0.354, 4.46, 6.714], [-0.107, 8.207, 11.344], [4.675, 0.869, 5.229], [4.265, 4.461, 6.398], [6.631, -0.046, 17.39], [3.661, 10.243, 5.834], [2.832, 5.772, 9.487], [8.454, 5.859, 7.12], [8.975, 7.175, 13.261], [5.608, 1.663, 7.566], [9.306, 2.623, 10.978], [6.298, 7.531, 6.818], [1.131, 3.27, 17.533], [5.515, 1.503, 23.325], [6.564, 1.5, 19.358], [4.077, 1.502, 21.799], [5.071, 1.561, 17.949], [9.332, 4.997, 21.795], [5.189, 10.25, 21.512], [7.96, 4.996, 23.263], [2.663, 6.757, 21.319], [9.327, 1.501, 21.796], [9.069, 3.17, 17.708], [4.075, 8.503, 21.804], [2.661, 10.255, 21.316], [6.662, 10.25, 22.897], [7.922, 3.241, 21.311], [2.468, 6.758, 19.26], [6.665, 6.749, 22.897], [6.666, 3.246, 22.895], [7.372, 1.408, 15.352], [5.65, 9.725, 15.266], [2.704, 8.507, 23.277], [-0.183, 4.966, 17.904], [6.571, 5.021, 19.437], [7.915, 6.751, 21.312], [2.584, 10.205, 19.151], [7.749, 10.205, 19.228], [0.263, 8.502, 23.324], [9.076, 4.955, 19.604], [1.412, 6.751, 22.901], [7.666, 3.26, 19.192], [5.198, 3.25, 21.504], [9.072, 1.536, 19.678], [6.517, 6.589, 17.365], [2.351, 3.263, 19.306], [-0.051, 3.249, 21.504], [5.521, 4.997, 23.324], [-0.226, 1.524, 18.013], [3.866, 10.374, 17.566], [3.502, 8.226, 15.584], [1.414, 3.249, 22.898], [3.777, 3.263, 17.917], [1.357, 8.533, 19.021], [-0.058, 6.751, 21.511], [3.77, 8.546, 19.674], [-0.06, 10.252, 21.51], [7.688, 6.806, 19.203], [1.41, 10.252, 22.901], [7.956, 8.501, 23.267], [6.588, 8.533, 19.196], [2.837, 6.511, 16.012], [2.705, 1.502, 23.273], [2.67, 3.248, 21.315], [5.153, 5.036, 17.974], [5.19, 6.752, 21.513], [0.269, 4.999, 23.324], [9.326, 8.502, 21.797], [4.081, 4.999, 21.8], [9.169, 6.805, 17.806], [7.788, 2.775, 13.11], [9.058, 8.489, 19.689], [7.912, 10.252, 21.31], [3.839, 5.044, 19.67], [3.848, 1.437, 19.654], [5.516, 8.5, 23.327], [1.321, 1.419, 19.32], [1.822, 10.193, 11.026], [0.263, 1.505, 23.325], [6.279, 3.314, 17.503], [-0.152, 8.513, 17.652], [2.101, 1.525, 15.14], [2.709, 5.0, 23.269], [7.955, 1.496, 23.27], [4.314, 4.992, 15.998], [1.222, 10.373, 17.102], [1.37, 6.456, 17.42], [6.026, 3.122, 14.998], [4.525, 1.807, 15.892], [3.873, 6.732, 17.792], [9.803, 5.033, 15.986], [3.65, 10.313, 14.916], [1.294, 5.002, 19.46], [5.194, 8.531, 17.447], [9.184, 3.182, 14.912], [-0.382, 1.335, 15.868], [8.391, 6.646, 15.544], [8.1, 9.246, 15.344], [2.759, 3.311, 15.945], [6.794, 4.707, 12.386], [9.258, 10.228, 17.868], [9.678, 9.259, 13.785], [7.381, 4.831, 14.679], [1.989, 5.154, 14.804]]}, "run_times": ["melt and quench of 2 cells with the learned potential PET-MAD, 64 runs (164 atoms): 1,919 to 4,267 s each on 4 vCPUs (AMD EPYC, Intel Xeon).", "r²SCAN relaxation in VASP, 128 runs (164 atoms): 941 to 3,904 s each on 16 vCPUs (AMD EPYC, Intel Xeon).", "HSE06 single point in VASP, 4 runs (164 atoms): 1,253 to 2,311 s each on 16 vCPUs (AMD EPYC, Intel Xeon)."]}